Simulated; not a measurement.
{"formula": "Ca2CeThAs4", "space_group": "P2/m", "property": "band gap under pressure", "method": {"name": "r²SCAN+rVV10, from cells of slightly less and more volume with the shape and atoms relaxed, at 0 K", "program": "dft", "known_error": "In our tests of r²SCAN on nine mostly stiff crystals without moments, the gap's dE/d ln V was on average 1.0 eV from the measured one and its dE/dP 7 meV per GPa, though a soft crystal's error per GPa can be many times that."}, "notes": ["The slopes leave out spin–orbit coupling, which can change them.", "The remaining notes are on the crystal's structure and ground state.", "r²SCAN leaves the 4f electron of trivalent Ce at the Fermi level, which can make an insulator a metal. A partly filled 4f shell has several states in r²SCAN, and a calculation can end in one that is up to 0.1 eV per atom above the lowest."], "caution": "Some of these results are doubtful; see the notes after them.", "values": {"gap_slope_with_pressure_meV_per_GPa": 9.2, "gap_slope_with_log_volume_eV": -0.61, "least_direct_gap_slope_with_log_volume_eV": -1.06, "hydrostatic_bulk_modulus_GPa": 66.2}, "structure": {"cell": {"a": 7.257, "b": 4.256, "c": 7.369, "beta": 109.79}, "sites": [["Ca", "1a", 0, 0, 0], ["Ca", "1f", 0, 0.5, 0.5], ["Ce", "1e", 0.5, 0.5, 0], ["Th", "1g", 0.5, 0, 0.5], ["As", "2m", 0.2632, 0, 0.7581], ["As", "2n", 0.2599, 0.5, 0.2498]], "relaxed_in": "r²SCAN+rVV10", "starting_structure": "a calculated one from the Alexandria database"}, "ground_state": {"method": "r²SCAN+rVV10", "program": "dft", "energy_above_hull_meV_per_atom": 1, "band_gap_eV": 0.65, "band_gap_with_spin_orbit_eV": 0.55, "magnetic_order": "none"}, "notes_on_the_results": {"notes": ["With 2% less and more volume (steps of 0.02 in ln V), and the shape and atoms relaxed, the pressure changes by +1.38 and −1.27 GPa, which is a bulk modulus of 66.2 GPa. Each 1% of volume changes a by 0.40%, b by 0.30% and c by 0.30%, and the angles too.", "The r²SCAN+rVV10 gap changes by +12 meV when squeezed and by −12 meV when stretched, so dE/d ln V is −0.61 eV and dE/dP is 9.2 meV per GPa.", "The least direct gap changes by +22 meV when squeezed and by −21 meV when stretched, so its dE/d ln V is −1.06 eV and its dE/dP is 16.0 meV per GPa.", "A slope of under 1 eV in the volume is within the method's error, so even its sign is unsure.", "The remaining notes are on the crystal's structure and ground state.", "At its size, the gap in r²SCAN+rVV10 is typically 20 to 40% too narrow, by our tests, and can be under half the real one.", "Its Ce comes out tetravalent, with no moment, which is doubtful in a compound without N, O, F or Cl: in our tests Ce was trivalent in all 30 such compounds that had a gap and a measured structure, though most of their formulas ask for that. So the real crystal, if it exists, may have moments on Ce, and then a narrower gap or none, whatever the method's usual error."]}, "run_times": {"this_property": ["r²SCAN+rVV10 relaxation in a fixed cell, 7 runs (8 atoms, 200 k-points): from 6 s to 17 s (both of those: 3 steps) on 16 vCPUs, summing to 86 s.", "r²SCAN+rVV10 single point with band energies, 3 runs (8 atoms, 120 k-points, bands at 56 k-points): 9 to 23 s each on 16 vCPUs (Intel Xeon), summing to 44 s.", "Together these used 35 vCPU-minutes."]}}